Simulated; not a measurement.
{"formula": "La7Sb", "space_group": "Fm-3m", "property": "Bader charges", "method": {"name": "r²SCAN, with Bader's analysis of the density", "program": "our DFT code", "known_error": "In our tests on over 100 crystals, our DFT code's and VASP's mean charges of an element differed by 0.01 e in the median, and by about 0.3 e at most, in perchlorates, where our DFT code's match a calculation with all the electrons."}, "notes": ["Sites are numbered by element in the order of the structure's list, and are given only where an element's atoms differ by 0.05 e or more.", "A Bader charge is not an oxidation state: in a salt it's usually smaller, and in an alloy it also counts how the atoms share the space.", "Our own script averages the atoms' charges, and gives any maximum of the density on a bond between two like atoms of a non-metal or metalloid to those atoms.", "Electrons between the atoms, as in an electride, count as an atom's unless the density has a maximum there.", "The values leave out spin–orbit coupling."], "values": {"mean_charges_e": {"La": 0.25, "Sb": -1.77}, "charges_of_unlike_sites_e": {"La1": -0.13, "La2": 0.32}, "mean_basin_volumes_Å3": {"La": 32.0, "Sb": 42.5}}, "structure": {"cell": {"a": 10.218}, "sites": [["La", "4a", 0, 0, 0], ["La", "24d", 0, 0.25, 0.25], ["Sb", "4b", 0.5, 0.5, 0.5]], "relaxed_in": "r²SCAN", "starting_structure": "a calculated one from the Alexandria database"}, "ground_state": {"method": "r²SCAN", "program": "our DFT code", "energy_above_hull_meV_per_atom": 83, "magnetic_order": "none"}, "run_times": {"this_property": ["Our DFT code, r²SCAN single point with Bader charges (8 atoms, 7×7×7 k-mesh): 12 s on 4 vCPUs (AMD EPYC)."]}}